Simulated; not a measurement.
{"material": "K(110) on B-ended TaB₂(0001) (aluminium diboride structure)", "family": "metal films on borides", "design": {"metal": "K(110)", "substrate": "TaB2(0001):B"}, "interface": "K(110) on B-ended TaB₂(0001) (aluminium diboride structure)", "metal_structure": "bcc", "model": "A clean film on a clean face, at 0 K. It is strained to a common cell with at least six of its atoms to a layer, and never to a smaller one or a multiple of that, even where the two lattices match, so it usually meets the face at many different sites. The work of adhesion is the work to part them, or twice the metal's surface energy if that is less. The contact angle follows from it by the Young–Dupré equation.", "method": "r²SCAN+rVV10 with PAW at 450 eV, in the DFT code. The learned potential PET-MAD searched for the face's reconstruction and the film's placing, and DFT relaxed the lowest that it found, with the ceramic's lower half held and the film's outer layers rigid. There is no dipole correction. Each material's crystal and surface energy, and an insulator's band edges, were calculated once beforehand, and aren't among this design's timed runs.", "check_against_measurements": {"summary": "The work of adhesion was compared with published wetting, mostly read at second hand (Samsonov 1973, Passerone 2006 and 2007, and others). Nearly all is of liquid drops, whose works were divided by 0.78, the median ratio of the liquids' measured tensions to the calculated surface energies. On 18 pairs, changes were 1.21 J/m² off, against 1.36 for predicting none. All 18 were calculated to wet fully, though 13 were measured at over 90°, perhaps on oxidised faces. Each value is then twice the metal's surface energy, whatever the substrate. With one disputed pair, Cu on TiB₂, the method is no better than predicting no change. The height is unchecked. Those pairs are all on TiB₂, ZrB₂ and HfB₂, so the other borides are unchecked, as are films of Sb, Bi and compounds.", "properties": {"work of adhesion": {"bar": "missed, with an error in a change of 1.21 J/m² where at most 0.45 was allowed, and 55% of signs right where 80% were needed", "least_change_taken_as_resolved": "1.3 J/m²"}}}, "caution": "Some of these results are doubtful; see the notes after them.", "work_of_adhesion_J_per_m2": 0.26, "work_to_part_J_per_m2": 1.61, "work_to_part_before_sides_relax_J_per_m2": 1.68, "work_to_part_by_PET_MAD_J_per_m2": 1.13, "given_back_as_sides_relax_J_per_m2": {"film": 0.07, "ceramic": 0.01}, "contact_angle_degrees": 0, "metal_surface_energy_J_per_m2": 0.13, "ceramic_surface_energy_mean_of_both_faces_J_per_m2": 2.98, "first_layer_above_highest_ceramic_atom_angstrom": 2.49, "first_layer_to_nearest_ceramic_atom": {"K–B": {"least_angstrom": 2.85, "mean_angstrom": 2.87, "film_atoms": 6, "film_atoms_near_the_least": 6, "near_means_within_angstrom": 0.35}, "K–Ta": {"least_angstrom": 4.2, "mean_angstrom": 4.23, "film_atoms": 6, "film_atoms_near_the_least": 6, "near_means_within_angstrom": 0.35}}, "in_the_top_angstrom_of_a_cell_of_the_bare_face": "2 B", "area_angstrom2": 123.7, "film_principal_strains": [0.0291, 0.0083], "angle_as_laid_between_film_shortest_in_plane_bond_and_face_shortest_repeat_degrees": 0.0, "k_mesh": [3, 2, 1], "structure_relaxed_by_PET_MAD": {"cell_angstrom": [[-4.629, 8.018, 0.0], [-9.259, -10.691, 0.0], [0.0, 0.0, 33.011]], "elements": ["B", "B", "B", "B", "B", "B", "B", "B", "B", "B", "B", "B", "B", "B", "B", "B", "B", "B", "B", "B", "B", "B", "B", "B", "B", "B", "B", "B", "B", "B", "Ta", "Ta", "Ta", "Ta", "Ta", "Ta", "Ta", "Ta", "Ta", "Ta", "Ta", "Ta", "Ta", "Ta", "Ta", "B", "B", "B", "B", "B", "B", "B", "B", "B", "B", "B", "B", "B", "B", "B", "B", "B", "B", "B", "B", "B", "B", "B", "B", "B", "B", "B", "B", "B", "B", "Ta", "Ta", "Ta", "Ta", "Ta", "Ta", "Ta", "Ta", "Ta", "Ta", "Ta", "Ta", "Ta", "Ta", "Ta", "B", "B", "B", "B", "B", "B", "B", "B", "B", "B", "B", "B", "B", "B", "B", "B", "B", "B", "B", "B", "B", "B", "B", "B", "B", "B", "B", "B", "B", "B", "Ta", "Ta", "Ta", "Ta", "Ta", "Ta", "Ta", "Ta", "Ta", "Ta", "Ta", "Ta", "Ta", "Ta", "Ta", "K", "K", "K", "K", "K", "K", "K", "K", "K", "K", "K", "K", "K", "K", "K", "K", "K", "K", "K", "K", "K", "K", "K", "K"], "positions_angstrom": [[-10.802, -4.462, 13.636], [-9.257, -1.783, 13.706], [-7.709, 0.894, 13.628], [-6.171, 3.556, 13.617], [-9.249, -7.121, 13.612], [-7.712, -4.462, 13.627], [-6.164, -1.782, 13.636], [-4.638, 0.894, 13.616], [-3.086, 3.564, 13.65], [-12.351, -1.779, 13.635], [-6.175, -7.124, 13.635], [-4.626, -4.458, 13.646], [-3.086, -1.789, 13.66], [-1.544, 0.893, 13.675], [-4.625, 6.233, 13.651], [-9.257, -3.567, 13.672], [-7.71, -0.889, 13.672], [-6.172, 1.782, 13.649], [-4.622, 4.451, 13.62], [-7.713, -6.234, 13.65], [-6.16, -3.569, 13.601], [-4.635, -0.896, 13.617], [-3.087, 1.787, 13.656], [-10.802, -6.23, 13.621], [-10.804, -0.887, 13.673], [-9.258, 1.791, 13.602], [-3.086, -3.568, 13.643], [-1.544, -0.894, 13.678], [-9.254, -8.907, 13.641], [-12.352, -3.569, 13.612], [-10.8, -2.671, 12.005], [-9.261, -0.006, 12.002], [-7.715, 2.671, 11.992], [-6.174, 5.347, 11.998], [-9.26, -5.342, 11.995], [-7.722, -2.672, 12.002], [-6.178, -0.003, 11.996], [-4.628, 2.672, 11.993], [-3.089, 5.345, 11.993], [-7.715, -8.021, 11.999], [-6.176, -5.348, 11.99], [-4.626, -2.673, 11.993], [-3.084, -0.001, 12.002], [-1.544, 2.669, 11.998], [-0.008, -0.0, 12.005], [-10.803, -4.452, 10.332], [-9.26, -1.781, 10.334], [-7.718, 0.891, 10.33], [-6.172, 3.565, 10.328], [-9.259, -7.127, 10.33], [-7.717, -4.452, 10.329], [-6.174, -1.781, 10.332], [-4.63, 0.89, 10.33], [-3.087, 3.564, 10.331], [-12.347, -1.781, 10.334], [-6.173, -7.128, 10.33], [-4.63, -4.455, 10.332], [-3.086, -1.78, 10.331], [-1.544, 0.892, 10.332], [-4.63, 6.239, 10.332], [-9.26, -3.562, 10.332], [-7.717, -0.891, 10.332], [-6.173, 1.782, 10.332], [-4.63, 4.455, 10.328], [-7.716, -6.236, 10.331], [-6.174, -3.563, 10.329], [-4.63, -0.891, 10.33], [-3.087, 1.781, 10.33], [-10.802, -6.236, 10.33], [-10.803, -0.892, 10.332], [-9.259, 1.78, 10.328], [-3.086, -3.563, 10.329], [-1.544, -0.89, 10.332], [-9.259, -8.909, 10.332], [-12.346, -3.562, 10.332], [-10.802, -2.673, 8.665], [-9.259, -0.0, 8.665], [-7.716, 2.673, 8.665], [-6.172, 5.346, 8.665], [-9.259, -5.346, 8.665], [-7.716, -2.673, 8.665], [-6.172, -0.0, 8.665], [-4.629, 2.673, 8.665], [-3.086, 5.346, 8.665], [-7.716, -8.018, 8.665], [-6.172, -5.346, 8.665], [-4.629, -2.673, 8.665], [-3.086, -0.0, 8.665], [-1.543, 2.673, 8.665], [0.0, 0.0, 8.665], [-10.803, -4.455, 7.003], [-9.26, -1.782, 7.003], [-7.717, 0.89, 7.003], [-6.174, 3.563, 7.003], [-9.26, -7.128, 7.003], [-7.717, -4.455, 7.003], [-6.174, -1.782, 7.003], [-4.63, 0.89, 7.003], [-3.087, 3.563, 7.003], [-12.346, -1.782, 7.003], [-6.174, -7.128, 7.003], [-4.63, -4.455, 7.003], [-3.087, -1.782, 7.003], [-1.544, 0.89, 7.003], [-4.63, 6.236, 7.003], [-9.258, -3.563, 7.002], [-7.715, -0.89, 7.002], [-6.172, 1.782, 7.002], [-4.629, 4.455, 7.002], [-7.715, -6.236, 7.002], [-6.172, -3.563, 7.002], [-4.629, -0.89, 7.002], [-3.086, 1.782, 7.002], [-10.801, -6.236, 7.002], [-10.801, -0.89, 7.002], [-9.258, 1.782, 7.002], [-7.715, 4.455, 7.002], [-1.542, -0.89, 7.002], [-9.258, -8.909, 7.002], [-12.344, -3.563, 7.002], [-10.802, -2.673, 5.5], [-9.259, -0.0, 5.5], [-7.716, 2.673, 5.5], [-6.173, 5.345, 5.5], [-9.259, -5.346, 5.5], [-7.716, -2.673, 5.5], [-6.173, -0.0, 5.5], [-4.63, 2.673, 5.5], [-3.086, 5.345, 5.5], [-7.716, -8.018, 5.5], [-6.173, -5.346, 5.5], [-4.63, -2.673, 5.5], [-3.086, -0.0, 5.5], [-1.543, 2.673, 5.5], [-0.0, -0.0, 5.5], [-15.242, -5.687, 16.098], [-11.276, -2.903, 16.127], [-18.467, -10.179, 16.105], [-17.467, -2.635, 16.098], [-15.116, 0.32, 16.083], [-21.161, -5.665, 16.111], [-18.102, -5.382, 20.005], [-14.686, -2.188, 19.93], [-11.962, 1.742, 19.828], [-15.495, -9.15, 19.872], [-12.217, -5.917, 19.977], [-9.32, -2.052, 20.224], [-15.145, -5.728, 23.762], [-12.059, -2.165, 23.762], [-18.231, -9.292, 23.762], [-17.46, -1.719, 23.762], [-14.373, 1.844, 23.762], [-20.546, -5.283, 23.762], [-17.846, -5.506, 27.511], [-14.759, -1.942, 27.511], [-11.673, 1.622, 27.511], [-15.531, -9.515, 27.511], [-12.445, -5.951, 27.511], [-9.358, -2.388, 27.511]]}, "structure_relaxed_by_DFT": {"cell_angstrom": [[-4.629, 8.018, 0.0], [-9.259, -10.691, 0.0], [0.0, 0.0, 33.011]], "elements": ["B", "B", "B", "B", "B", "B", "B", "B", "B", "B", "B", "B", "B", "B", "B", "B", "B", "B", "B", "B", "B", "B", "B", "B", "B", "B", "B", "B", "B", "B", "Ta", "Ta", "Ta", "Ta", "Ta", "Ta", "Ta", "Ta", "Ta", "Ta", "Ta", "Ta", "Ta", "Ta", "Ta", "B", "B", "B", "B", "B", "B", "B", "B", "B", "B", "B", "B", "B", "B", "B", "B", "B", "B", "B", "B", "B", "B", "B", "B", "B", "B", "B", "B", "B", "B", "Ta", "Ta", "Ta", "Ta", "Ta", "Ta", "Ta", "Ta", "Ta", "Ta", "Ta", "Ta", "Ta", "Ta", "Ta", "B", "B", "B", "B", "B", "B", "B", "B", "B", "B", "B", "B", "B", "B", "B", "B", "B", "B", "B", "B", "B", "B", "B", "B", "B", "B", "B", "B", "B", "B", "Ta", "Ta", "Ta", "Ta", "Ta", "Ta", "Ta", "Ta", "Ta", "Ta", "Ta", "Ta", "Ta", "Ta", "Ta", "K", "K", "K", "K", "K", "K", "K", "K", "K", "K", "K", "K", "K", "K", "K", "K", "K", "K", "K", "K", "K", "K", "K", "K"], "positions_angstrom": [[-10.802, -4.459, 13.605], [-9.258, -1.78, 13.65], [-7.708, 0.898, 13.591], [-6.172, 3.555, 13.579], [-9.249, -7.12, 13.574], [-7.713, -4.462, 13.591], [-6.166, -1.78, 13.603], [-4.639, 0.897, 13.577], [-3.085, 3.568, 13.617], [-12.351, -1.777, 13.598], [-6.177, -7.12, 13.598], [-4.627, -4.454, 13.618], [-3.088, -1.786, 13.621], [-1.543, 0.895, 13.634], [-4.627, 6.234, 13.617], [-9.258, -3.568, 13.629], [-7.709, -0.887, 13.63], [-6.173, 1.783, 13.621], [-4.622, 4.452, 13.586], [-7.713, -6.234, 13.622], [-6.161, -3.568, 13.568], [-4.636, -0.894, 13.587], [-3.087, 1.789, 13.616], [-10.802, -6.229, 13.588], [-10.806, -0.885, 13.63], [-9.258, 1.794, 13.566], [-3.089, -3.569, 13.606], [-1.543, -0.892, 13.636], [-9.255, -8.906, 13.607], [-12.352, -3.568, 13.578], [-10.8, -2.67, 11.954], [-9.258, -0.002, 11.952], [-7.714, 2.674, 11.939], [-6.172, 5.347, 11.947], [-9.258, -5.342, 11.943], [-7.717, -2.671, 11.952], [-6.174, -0.0, 11.943], [-4.627, 2.673, 11.942], [-3.086, 5.347, 11.941], [-7.713, -8.018, 11.945], [-6.173, -5.345, 11.938], [-4.626, -2.671, 11.941], [-3.084, 0.001, 11.952], [-1.542, 2.673, 11.946], [-0.004, 0.001, 11.951], [-10.802, -4.452, 10.32], [-9.259, -1.782, 10.322], [-7.717, 0.89, 10.317], [-6.171, 3.565, 10.316], [-9.259, -7.127, 10.317], [-7.716, -4.452, 10.317], [-6.173, -1.782, 10.32], [-4.628, 0.89, 10.317], [-3.086, 3.563, 10.318], [-12.345, -1.782, 10.321], [-6.171, -7.129, 10.317], [-4.629, -4.455, 10.319], [-3.085, -1.78, 10.32], [-1.543, 0.891, 10.32], [-4.629, 6.238, 10.32], [-9.259, -3.561, 10.32], [-7.716, -0.891, 10.32], [-6.171, 1.782, 10.32], [-4.629, 4.456, 10.316], [-7.716, -6.236, 10.319], [-6.173, -3.562, 10.316], [-4.628, -0.89, 10.318], [-3.085, 1.781, 10.319], [-10.8, -6.236, 10.318], [-10.802, -0.892, 10.321], [-9.258, 1.78, 10.316], [-3.084, -3.562, 10.317], [-1.543, -0.89, 10.32], [-9.258, -8.909, 10.32], [-12.344, -3.562, 10.32], [-10.802, -2.673, 8.665], [-9.259, 0.0, 8.665], [-7.716, 2.673, 8.665], [-6.172, 5.346, 8.665], [-9.259, -5.346, 8.665], [-7.716, -2.673, 8.665], [-6.172, 0.0, 8.665], [-4.629, 2.673, 8.665], [-3.086, 5.346, 8.665], [-7.716, -8.018, 8.665], [-6.172, -5.346, 8.665], [-4.629, -2.673, 8.665], [-3.086, 0.0, 8.665], [-1.543, 2.673, 8.665], [0.0, 0.0, 8.665], [-10.803, -4.455, 7.003], [-9.26, -1.782, 7.003], [-7.717, 0.89, 7.003], [-6.174, 3.563, 7.003], [-9.26, -7.128, 7.003], [-7.717, -4.455, 7.003], [-6.174, -1.782, 7.003], [-4.63, 0.89, 7.003], [-3.087, 3.563, 7.003], [-12.346, -1.782, 7.003], [-6.174, -7.128, 7.003], [-4.63, -4.455, 7.003], [-3.087, -1.782, 7.003], [-1.544, 0.89, 7.003], [-4.63, 6.236, 7.003], [-9.258, -3.563, 7.002], [-7.715, -0.89, 7.002], [-6.172, 1.782, 7.002], [-4.629, 4.455, 7.002], [-7.715, -6.236, 7.002], [-6.172, -3.563, 7.002], [-4.629, -0.89, 7.002], [-3.086, 1.782, 7.002], [-10.801, -6.236, 7.002], [-10.801, -0.89, 7.002], [-9.258, 1.782, 7.002], [-7.715, 4.455, 7.002], [-1.542, -0.89, 7.002], [-9.258, -8.909, 7.002], [-12.344, -3.563, 7.002], [-10.802, -2.673, 5.5], [-9.259, -0.0, 5.5], [-7.716, 2.673, 5.5], [-6.173, 5.345, 5.5], [-9.259, -5.346, 5.5], [-7.716, -2.673, 5.5], [-6.173, -0.0, 5.5], [-4.63, 2.673, 5.5], [-3.086, 5.345, 5.5], [-7.716, -8.018, 5.5], [-6.173, -5.346, 5.5], [-4.63, -2.673, 5.5], [-3.086, -0.0, 5.5], [-1.543, 2.673, 5.5], [-0.0, -0.0, 5.5], [-15.262, -5.74, 16.129], [-11.309, -2.878, 16.159], [-18.458, -10.079, 16.154], [-17.49, -2.598, 16.137], [-15.076, 0.354, 16.129], [-21.117, -5.704, 16.16], [-18.03, -5.449, 20.106], [-14.734, -2.1, 20.128], [-11.884, 1.698, 19.958], [-15.494, -9.32, 19.978], [-12.31, -5.929, 20.103], [-9.347, -2.15, 20.287], [-15.153, -5.723, 23.817], [-12.067, -2.159, 23.817], [-18.24, -9.287, 23.817], [-17.468, -1.714, 23.817], [-14.382, 1.85, 23.817], [-20.554, -5.278, 23.817], [-17.854, -5.5, 27.566], [-14.768, -1.937, 27.566], [-11.681, 1.627, 27.566], [-15.539, -9.51, 27.566], [-12.453, -5.946, 27.566], [-9.367, -2.382, 27.566]]}, "work_of_adhesion_is_capped": "The calculated work to part is larger than the metal's own work of cohesion, so the work of adhesion is the latter. The work to part is the interface's, and a margin of under about 0.1 J/m² doesn't settle which would break first.", "notes_on_the_results": {"warnings": ["The first layer's atoms have moved sideways against one another by 0.6 Å in rms, so that layer has turned or rearranged under the rest of the film, and the results are for that structure. In PET-MAD this placing takes 1.13 J/m² to part, against a median of 1.12 for all 16."]}, "run_times": ["search of a film's placings with PET-MAD (159 atoms): 101 s on 16 vCPUs (AMD EPYC).", "r²SCAN+rVV10 relaxation of a slab, 5 runs (24 to 159 atoms): 33 to 308 s each on 16 vCPUs (AMD EPYC)."]}